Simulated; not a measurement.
{"formula": "Mg4TeSe3", "space_group": "R3m", "property": "point defect", "of": {"defect": "interstitial H"}, "method": {"name": "r²SCAN+rVV10 supercell at one k-point, searched from several starting structures in PBEsol, corrected for its size, and set against HSE06's band edges", "program": "VASP 6.6.1, with our DFT code for the band edges and the permittivity, and pydefect 0.10.1 for the correction", "known_error": "Hydrogen's levels were 0.07 eV from measured ones on average in eight semiconductors; formation energies were 0.5 eV off for Schottky and Frenkel pairs, nearly all in halides, and a like calculation of neutral oxygen vacancies was 0.8 eV off."}, "notes": ["Charges from +1 to −1 were calculated, in a supercell of 56 atoms whose images lie 11.3 Å apart. There, at one mean-value k-point, away from Γ, VASP relaxed twelve defect structures with PBEsol, and then, with r²SCAN+rVV10, the best at each charge that the defect held. A relaxation stops, often at its first step in the second functional, once it is predicted to gain under 4 meV more in the first or 8 meV in the second, and that gain is counted. One that runs out of steps may have up to 50 meV left. The size correction (after Kumagai and Oba) uses a static permittivity of 6.9.", "H₂ is taken as no richer than at 1000 K and 1 bar, and all else is at 0 K.", "Only its likeliest places were calculated, so a lower one may have been missed. Only the nearest neighbours are listed, so longer bonds may be left out. HSE06 often makes so wide a gap too narrow, by a few tenths of an eV or, in the widest, by over 2 eV, so levels may lie further from one edge or both than is given, and one just inside the true gap may be missed. The edges' error also passes into the formation energies of charged states, and of those with a shallow or localised carrier.", "The remaining notes are on the crystal's structure and ground state.", "The gap in r²SCAN+rVV10 is typically 20 to 30% too narrow, by our tests.", "With spin–orbit coupling a gap in r²SCAN+rVV10 is usually too narrow, so it needn't be nearer the real one than the gap without."], "caution": "Some of these results are doubtful; see the notes after them.", "values": {"host_band_gap_eV": 2.46, "stable_charges": [1, -1], "further_charges_may_be_stable": true, "transition_levels": [{"charges": "+1/-1", "above_valence_band_eV": 0.91, "below_conduction_band_eV": 1.55}], "formation_energy_with_fermi_level_at_valence_band_top_eV": {"+1": 1.03, "-1": 2.84}, "formation_energy_with_fermi_level_in_mid_gap_eV": 1.61, "growth_for_these_energies": {"favours_the_defect": "most", "chemical_potentials_from_elements_at_0_K_eV": {"H": -0.71}, "in_equilibrium_with": ["H₂ gas at 1000 K and 1 bar"]}}, "structure": {"cell": {"a": 4.278, "c": 42.023}, "sites": [["Mg", "3a", 0, 0, 0], ["Mg", "3a", 0, 0, 0.2403], ["Mg", "3a", 0, 0, 0.4936], ["Mg", "3a", 0, 0, 0.7467], ["Te", "3a", 0, 0, 0.3065], ["Se", "3a", 0, 0, 0.0611], ["Se", "3a", 0, 0, 0.5547], ["Se", "3a", 0, 0, 0.8078]], "relaxed_in": "r²SCAN+rVV10", "starting_structure": "a calculated one, made by putting other elements into a structure from the Materials Project or the Crystallography Open Database and relaxing it with the learned potential PET-OMat"}, "ground_state": {"method": "r²SCAN+rVV10", "program": "our DFT code", "energy_above_hull_meV_per_atom": 37, "magnetic_order": "none"}, "notes_on_the_results": {"notes": ["Aligned by the mean electrostatic potential, HSE06's valence-band top lies 0.28 eV below r²SCAN+rVV10's, and its conduction-band bottom 0.03 eV above r²SCAN+rVV10's, whose gap is 2.15 eV with the supercell's settings. These values leave out spin–orbit coupling, which narrows the ground state's gap by 0.27 eV. Unless it is said below, a deep level stays put while those edges move, so its depth changes by that edge's shift.", "The level (+1/−1) takes more than one electron at once, but there the charge 0 lies 0.01 eV higher with its hole self-trapped (and its self-interaction taken out), so near that a negative U isn't shown.", "At a charge of +1, it has 1 Te at 1.75 Å and 1 Mg at 2.06 Å. At a charge of −1, it has 4 Mg at 2.13 to 2.19 Å.", "The following capture's numbers are only for information, and aren't settled, since one of its two states is never stable. At a charge of 0 the defect can capture an electron from the conduction-band bottom, which frees 1.57 eV. The atoms then move, by 5.2 amu^½ Å in mass-weighted distance, and give 0.58 eV to phonons, so the emission peaks at 0.99 eV. Of that relaxation, 0.14 eV is the correction for the cell's size, mostly for the ions' polarisation beyond it. The motion and its forces are only those within the cell. By the forces that set off that motion, the phonons' mean energy is 28 meV, and so the Huang–Rhys factor is 21. That makes the band 0.30 eV wide at half its height in the cold, and 0.43 eV at 300 K. The two states' parabolas cross 0.42 eV up, which is the classical barrier to capture without light. Any error in HSE06's gap passes into these energies. This capture is at the level (0/−1), 0.89 eV above the valence-band top and 1.57 eV below the conduction-band bottom. That isn't among the levels above, since the state at a charge of 0 misses being stable by 0.01 eV where it comes nearest. In that state the hole traps itself. It is shared by two Te, which close from 4.03 to 3.72 Å and hold 44% and 22% of its orbital.", "With the Fermi level at the valence-band top, the formation energy is 1.95 eV at a charge of 0. By these runs that charge is never stable."]}, "run_times": {"this_property": ["Our DFT code, r²SCAN single point, 2 runs (8 atoms): 5 s (49 k-points) and 6 s (196 k-points) on 4 vCPUs (AMD EPYC 9R45).", "Our DFT code, r²SCAN single point with band energies, 3 runs (8 atoms): from 6 s (49 k-points, bands at 8 k-points) to 15 s (49 k-points, bands at 41 k-points) on 4 vCPUs, summing to 30 s.", "Our DFT code, HSE06 single point with band energies (8 atoms, 49 k-points, bands at 1 k-point): 48 s on 16 vCPUs (Intel Xeon).", "Our DFT code, r²SCAN DFPT Γ-point phonons, permittivity and Born charges with their ground state (8 atoms, 100 k-points, further k-points of its own for the field's response): 5 s on one H100 GPU.", "pydefect, finite-size charge corrections, 19 runs: 2 to 4 s each on 4 vCPUs, summing to 50 s.", "Its runs, timed or not, include those on the perfect crystal, and any on an element, but not those behind its hull of competing phases."]}}